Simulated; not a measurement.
{"step": "Mo(CH2CHCH2)(CO)2* → Mo(CO)2* + CH2CHCH2*", "face": "Mo(321)", "about": "Part of a network of reactions for the thermal atomic layer deposition of Mo on itself. The slab was cut from the crystal at rev-vdW-DF2's lattice (a = 3.149 Å), and is 8.2 Å thick, with its lowest 45% of atoms held. It has narrow (110) terraces, between close-packed steps. In rev-vdW-DF2's tests of this slab with Cl, CO and an adatom, a finer k-mesh than the energies' moved an energy of adsorption by up to 0.02 eV (0.9%), a wider cell (where the site was the same) by 0.010 eV (0.5%), and more held layers by 0.007 eV (0.4%), where the percentages are of those energies' mean size.", "method": "Plane-wave PAW DFT in our DFT code. rev-vdW-DF2 made the structures and vibrations, from starts that learned potentials proposed, and r²SCAN+rVV10, optB88-vdW and RPBE are single points on those structures. optB88-vdW is close kin to rev-vdW-DF2, so their agreement shows little, and RPBE has no dispersion, so it binds large fragments too weakly. A star marks what is adsorbed. Each fragment is alone in its cell on a clean face, where a film that grows is crowded and rough. Energies are electronic, with no zero-point energy unless they say so. The slab is Mo66, with its lowest 30 atoms held, in a cell of 1.11 nm² by 25 Å, with a dipole correction. Its k-mesh is 2×2 shifted for structures and 3×3 for energies, which are extrapolated from a Gaussian smearing of 0.2 eV. Each energy had a search for lower electronic states. rev-vdW-DF2's also tested for a magnet, and the other methods have spin only where it found one. Wavenumbers are with the slab held still, so by the reduced mass the stretch of a bond to one of its atoms is too low, by up to about half where that atom is much the lighter. Reactants and products are each at their lowest found, and apart, from runs that aren't among those timed here. Atoms count as bonded within 1.22 times the sum of their covalent radii plus 0.1 Å, and hollows of different stacking aren't told apart.", "search": "The learned potential PET-MAD began 32 scans, and refined the lowest. Another learned potential climbed from 32 copies of the lowest tops. A second search began from a low pose of Mo(CH2CHCH2)(CO)2* that DFT had relaxed, and DFT also tried pulling that apart. DFT tried 1 of the lowest paths, and a lower one may exist. Moves between sites and conformers are taken to be faster than the step. One calculator jumped between all these structures, which is the likely cause of any warning on its trajectory's energy.", "known_errors": ["Against 15 barriers of small molecules on Ru, Rh, Ir and NiAl, derived from measurements (three are those of functionals that match molecular beams, one of them RPBE), the mean absolute error was 0.41 eV (46% of the mean size) in rev-vdW-DF2, 0.50 (55%) in r²SCAN+rVV10, 0.35 (39%) in optB88-vdW and 0.16 (18%) in RPBE. On average rev-vdW-DF2 put the 7 from the gas 0.56 eV (77%) too low, the 5 splittings on the surface 0.29 eV (31%) too low and the 3 recombinations 0.28 eV (22%) too high. In rev-vdW-DF2, 29 differences between them of over 0.2 eV (0.87 on average) were 58% off, and 86% had the right sign. So rev-vdW-DF2 missed our pass mark (0.2 eV and 25%, with differences under 50% off and 85% right in sign). RPBE met it. Trends between faces are barely tested. No measured case had a halogen, a precursor or a large ligand, or was on Mo or a silicide.", "In all 26 whole reactions that were checked against tabulated enthalpies (of metal halides, carbonyls and RuO₄), all four methods put the way from the gaseous precursor to the film too far uphill, by a mean 1.6 to 1.9 eV a molecule (47% to 57% of the mean size). Their spread doesn't show this error, and how it's shared among the steps is unknown.", "A random 162 steps were searched again on PET-MAD alone, about three times as hard and from another seed. In rev-vdW-DF2 its top was over 0.1 eV lower (about 14% of a typical barrier) in 24, and that much higher in 11. Only 10 of the lower ones were converged saddles that lead to the products, and those were at most 0.5 eV lower.", "As a test of the program alone, VASP made r²SCAN+rVV10 single points on the same structures for 1099 steps of smaller fragments without spin. Its barriers differed from our DFT code's by a mean 0.004 eV (0.6% of their mean size), and by at most 0.03."], "outcome": "The top is a saddle that was converged on DFT's forces, with a negative curvature along its mode. DFT relaxations from its two sides gave the structures before and after it. Those could stop at 0.05 eV/Å, so either may be a shelf and no true minimum. It's the highest point of a path of several stages, not all of which DFT followed.", "top_above_the_reactants_eV": {"rev-vdW-DF2": 0.9, "r²SCAN+rVV10": 1.02, "optB88-vdW": 0.94, "RPBE": 0.99, "range": "0.12 eV, 12% of their mean size (0.12 eV without RPBE)"}, "reaction_energy_eV": {"rev-vdW-DF2": -0.15, "r²SCAN+rVV10": -0.16, "optB88-vdW": -0.18, "RPBE": -0.25, "range": "0.10 eV, 54% of their mean size (0.03 eV without RPBE)", "signs": "agree"}, "rates": {"about": "By transition-state theory, at kT/h over the highest in free energy of the top and the two sides, with no tunnelling, diffusion or count of equivalent paths. Where two fragments meet, a constant is per site, and is to be multiplied by both coverages. The adsorbate's atoms vibrate harmonically on a rigid slab, with imaginary modes and those under 50 cm⁻¹ raised to that, which understates the entropy of what is loosely bound.", "°C": [200, 300, 400], "forward": {"rev-vdW-DF2_zero_point_change_to_the_top_eV": -0.05, "rev-vdW-DF2_prefactor_over_the_top_at_300_°C_per_s": "5.2e+12", "log10_rate_constant_per_s": {"rev-vdW-DF2": [3.6, 5.2, 6.4], "r²SCAN+rVV10": [2.3, 4.1, 5.4], "optB88-vdW": [3.2, 4.9, 6.1], "RPBE": [2.6, 4.4, 5.7], "range": [1.3, 1.1, 1.0], "range_without_RPBE": [1.3, 1.1, 1.0]}}, "backward": {"rev-vdW-DF2_zero_point_change_to_the_top_eV": -0.06, "rev-vdW-DF2_prefactor_over_the_top_at_300_°C_per_s": "1.6e+12", "log10_rate_constant_per_s": {"rev-vdW-DF2": [1.6, 3.4, 4.8], "r²SCAN+rVV10": [0.2, 2.3, 3.8], "optB88-vdW": [0.9, 2.9, 4.3], "RPBE": [-0.4, 1.8, 3.4], "range": [2.0, 1.6, 1.4], "range_without_RPBE": [1.4, 1.1, 1.0]}}}, "in_rev-vdW-DF2": {"apart": {"Mo(CH2CHCH2)(CO)2*": "Mo to 6 Mo; C to 1 Mo; C to 2 Mo; C to 4 Mo; O to 2 Mo (×2); C to 3 Mo", "Mo(CO)2*": "Mo to 6 Mo; C to 2 Mo; C to 4 Mo; O to 3 Mo", "CH2CHCH2*": "C to 2 Mo (×2); C to 1 Mo"}, "along_the_path": {"before": {"eV_against_the_top_on_the_structures_mesh": -0.41, "parting_Mo1–C2_Å": 2.29, "bonded": "Mo to 6 Mo; C to 1 Mo (×2); C to 2 Mo; H to 1 Mo; C to 4 Mo; O to 2 Mo (×2); C to 3 Mo"}, "top": {"eV_against_the_top_on_the_structures_mesh": 0.0, "parting_Mo1–C2_Å": 3.29, "bonded": "Mo to 6 Mo; C to 1 Mo (×2); C to 3 Mo (×2); C to 4 Mo; O to 2 Mo (×2)"}, "after": {"eV_against_the_top_on_the_structures_mesh": -0.45, "parting_Mo1–C2_Å": 4.18, "bonded": "Mo to 6 Mo; C to 2 Mo (×2); C to 3 Mo (×2); H to 1 Mo; C to 4 Mo; O to 2 Mo (×2)"}}, "at_the_top": {"bonds_to_the_slab_Å": {"Mo1–Mo(s)": [2.55, 2.61, 2.74, 3.0, 3.08, 3.15], "C2–Mo(s)": [2.29], "C5–Mo(s)": [2.23], "C7–Mo(s)": [2.38, 2.48, 2.51], "C10–Mo(s)": [2.24, 2.26, 2.27, 2.33], "O11–Mo(s)": [2.15, 2.24], "C12–Mo(s)": [2.15, 2.29, 2.29], "O13–Mo(s)": [2.12, 2.31]}, "own_bonds_Å": {"C2–C5": 1.43, "C5–C7": 1.47, "Mo1–C10": 2.11, "C10–O11": 1.42, "Mo1–C12": 2.19, "C12–O13": 1.38}, "bader_charge_e": -3.03, "bader_charges_e": {"Mo1": 0.58, "C2": -0.24, "C5": -0.18, "C7": -0.38, "C10": -0.45, "O11": -1.04, "C12": -0.29, "O13": -1.07}, "work_function_eV": {"clean": 4.45, "with_it": 4.21}, "d_band_centre_of_the_bonded_atoms_when_clean_eV": -0.19, "largest_move_of_a_slab_atom_Å": 0.18, "wavenumbers_cm-1": "109i 102 117 141 182 194 206 231 269 278 298 306 325 338 373 408 419 456 477 498 557 634 719 827 836 898 945 947 1016 1116 1163 1278 1331 1402 2685 2772 2914 3024 3051", "structure_Å": "Mo1 0.00 0.00 0.81; C2 -0.65 -2.79 2.42; H3 0.16 -3.36 2.87; H4 -0.76 -1.79 2.87; C5 -1.84 -3.50 2.05; H6 -1.94 -4.57 2.25; C7 -3.02 -2.77 1.54; H8 -3.93 -3.43 1.52; H9 -3.29 -1.86 2.14; C10 -1.74 1.04 0.25; O11 -2.89 0.97 1.09; C12 1.19 1.83 0.95; O13 1.66 2.95 1.61; Mo(s) -0.92 -0.18 -1.56; Mo(s) 1.13 -1.95 -1.39; Mo(s) -0.13 2.30 -0.67; Mo(s) 2.11 0.47 -0.65; Mo(s) -2.84 -0.92 0.05; Mo(s) -0.93 -2.77 0.14; Mo(s) -3.89 -3.31 -0.70; Mo(s) -2.90 1.76 -1.57; Mo(s) -4.86 1.06 0.05; Mo(s) 3.09 2.75 0.06; Mo(s) 1.01 4.62 0.15"}}, "run_times": ["a search for a fragment's poses with the learned potential PET-MAD (79 atoms): 697 s on 16 vCPUs (Intel Xeon).", "a search for a step's saddles with the learned potential PET-MAD, 2 runs (79 atoms): 1,061 to 2,341 s each on 16 vCPUs (AMD EPYC, Intel Xeon).", "rev-vdW-DF2 search for a saddle and its ends in our DFT code, with the learned potential PET-MAD choosing the steps, 3 runs (79 atoms): 950 to 6,323 s each on 16 vCPUs (AMD EPYC).", "rev-vdW-DF2 relaxation of a slab in our DFT code (66 atoms): 29 s on 16 vCPUs (AMD EPYC).", "rev-vdW-DF2 single point on a slab in our DFT code, with a search for lower electronic states, 3 runs (66 to 79 atoms): 16 to 439 s each on 16 vCPUs (AMD EPYC, Intel Xeon).", "r²SCAN+rVV10 single point on a slab in our DFT code, with a search for lower electronic states, 2 runs (66 to 79 atoms): 117 to 230 s each on 16 vCPUs (AMD EPYC, Intel Xeon).", "optB88-vdW single point on a slab in our DFT code, with a search for lower electronic states, 2 runs (66 to 79 atoms): 36 to 66 s each on 16 vCPUs (AMD EPYC).", "RPBE single point on a slab in our DFT code, with a search for lower electronic states, 2 runs (66 to 79 atoms): 34 to 56 s each on 16 vCPUs (AMD EPYC).", "searches for saddles and their ends with a learned potential, and not DFT (79 atoms): 20 s on one shared H100.", "rev-vdW-DF2 force constants of an adsorbate by finite differences in our DFT code, 3 runs (79 atoms): 351 to 794 s each on 16 vCPUs (AMD EPYC, Intel Xeon)."]}